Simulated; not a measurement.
{"formula": "KNaCdTe2", "space_group": "I-4m2", "property": "band gap", "method": {"name": "HSE06, without phonons or spin–orbit coupling, but for the values that name the coupling", "program": "dft", "known_error": "In our tests on 150 semiconductors to which it gave 1 to 4 eV, HSE06 missed the measured gap by 0.3 eV on average, and was up to about 1 eV too narrow in ionic ones."}, "notes": ["The change that spin–orbit coupling makes to the gap is from HSE06 made self-consistent with it.", "In our tests on 16 gaps under 4 eV, HSE06 with the coupling was 0.2 eV narrower than measured on average, and it can be 1 eV narrower in an ionic crystal.", "Coordinates of k are in the reciprocal axes of the conventional cell."], "caution": "The crystal's structure or ground state is in some doubt; see the notes after the results.", "structure": {"cell": {"a": 4.661, "c": 15.194}, "sites": [["K", "2a", 0, 0, 0], ["Na", "2c", 0, 0.5, 0.25], ["Cd", "2d", 0, 0.5, 0.75], ["Te", "4e", 0, 0, 0.368]], "relaxed_in": "r²SCAN+rVV10", "starting_structure": "a calculated one from the Alexandria database"}, "values": {"band_gap_eV": 1.78, "gap_type": "direct", "valence_top_at": "Γ", "conduction_bottom_at": "Γ", "least_direct_gap_eV": 1.78, "band_gap_with_spin_orbit_eV": 1.61, "least_direct_gap_with_spin_orbit_eV": 1.61}, "ground_state": {"method": "r²SCAN+rVV10", "program": "dft", "energy_above_hull_meV_per_atom": 46, "band_gap_eV": 1.47, "band_gap_with_spin_orbit_eV": 1.33, "magnetic_order": "none"}, "notes_on_the_results": {"notes": ["The valence bands are as high at a point near k = (0.09, 0.09, 0), to within 0.01 eV.", "The remaining notes are on the crystal's structure and ground state.", "The crystal lies 46 meV per atom above another structure of this formula, one from our own calculations in space group P2/m."]}, "run_times": {"this_property": ["HSE06 single point with band energies, 2 runs (5 atoms): 15 s (32 k-points, bands at 2 k-points) and 35 s (147 k-points, bands at 5 k-points) on 16 vCPUs (Intel Xeon).", "HSE06+SOC single point with band energies (5 atoms, 32 k-points, bands at 2 k-points): 73 s on 16 vCPUs (Intel Xeon).", "Together these used 33 vCPU-minutes."]}}